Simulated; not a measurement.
{"formula": "YCuS2", "space_group": "P3m1", "property": "refractive index and optical absorption", "method": {"name": "r²SCAN by independent particles, moved to HSE06's gap, without excitons, local fields, phonons or spin–orbit coupling", "program": "dft", "known_error": "In our tests on 54 crystals with direct gaps over 1.2 eV, it missed the refractive index measured below the gap by 3% on average, while Abbe numbers were about a quarter too high, and absorption near the edge was often only half the measured."}, "notes": ["The onsets share the error of HSE06's gap. In our tests on 80 compounds of Cu or Ag, HSE06 missed the measured gap by 0.35 eV on average, and was usually too narrow.", "The remaining notes are on the crystal's structure and ground state.", "r²SCAN puts Cu's and Ag's filled d levels too high, so such a compound's gap is typically 0.6 to 1.1 eV too narrow, and can close."], "caution": "Some of these results are doubtful; see the notes after them.", "values": {"refractive_index_at_long_wavelengths": 2.65, "electronic_permittivity": 7.0, "refractive_index_at_589_nm": 2.89, "refractive_index_at_589_nm_by_polarisation": {"across c": 2.87, "along c": 2.92}, "birefringence_at_long_wavelengths": 0.027, "birefringence_at_589_nm": 0.052, "abbe_number": null, "onset_of_direct_absorption_at_1_per_μm_eV": 3.04, "onset_above_band_gap_eV": 0.69, "onset_of_direct_absorption_at_10_per_μm_eV": 3.12, "direct_absorption_at_589_nm_per_μm": 0, "efficiency_of_an_ideal_solar_cell_0.5_μm_thick_by_direct_absorption_percent": 3.0}, "structure": {"cell": {"a": 3.911, "c": 6.115}, "sites": [["Y", "1a", 0, 0, 0], ["Cu", "1b", "1/3", "2/3", 0.3918], ["S", "1b", "1/3", "2/3", 0.7656], ["S", "1c", "2/3", "1/3", 0.273]], "relaxed_in": "r²SCAN", "starting_structure": "a calculated one from the Alexandria database"}, "ground_state": {"method": "r²SCAN", "program": "dft", "energy_above_hull_meV_per_atom": 5, "magnetic_order": "none"}, "notes_on_the_results": {"notes": ["Every transition is moved up by 0.79 eV, which makes the least direct gap 3.04 eV, as in HSE06. The band gap in HSE06 is 2.35 eV, and without phonons nothing is absorbed between the two.", "The transition across r²SCAN's least direct gap, at L, is allowed: its Kane energy 2|p|²/m is 1.99 eV, as a mean over polarisations (0.57 across c and 4.8 along c).", "The polarisations' onsets lie close together: their spread, from where one reaches 1 per μm to where all do, is 0.01 eV.", "Up to 10 eV, the mean ε₂, smoothed by 0.1 eV, has peaks of 10 at 3.6 eV, 8.2 at 5.5 eV and 6.9 at 7.4 eV.", "The mean index rises by 0.2499 from 656 to 486 nm, for an Abbe number of 7.6, which doesn't count, since with phonons the crystal would absorb some of that light across its indirect gap.", "Sunlight (AM1.5G) offers 8.2 mA/cm² above the band gap of 2.35 eV, of which a film 500 nm thick on a mirror, with no reflection at its front, absorbs 1.6 by direct transitions. With only the radiative loss of a perfect absorber with that gap, a film's efficiency would be 3.0%. With so indirect a gap a real film also absorbs with a phonon's help, as silicon does, and could be far more efficient.", "The remaining notes are on the crystal's structure and ground state.", "The crystal lies 5 meV per atom above another structure of this formula, one from the Materials Project in space group Pnma."]}, "run_times": {"this_property": ["HSE06 single point (4 atoms, 144 k-points): 10 s on 16 vCPUs (AMD EPYC).", "r²SCAN single point with independent-particle optics (4 atoms, 240 k-points, 43 bands, k·p interpolation between the k-points): 17 s on 4 vCPUs (AMD EPYC).", "r²SCAN single point with independent-particle optics (4 atoms, 240 k-points, 1 k-point for the optics, 13 empty bands): 6 s on 4 vCPUs (AMD EPYC).", "Together these used 4.2 vCPU-minutes."]}}